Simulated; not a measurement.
{"formula": "Gd2H2Br3Cl", "space_group": "P3m1", "property": "Mössbauer parameters", "of": {"nucleus": "155Gd"}, "method": {"name": "r²SCAN+rVV10", "program": "dft", "known_error": "In our tests its isomer shifts missed 17 measured ones by 0.02 mm/s on average, of a range of 0.7."}, "notes": ["The parameters are for atoms at rest. Velocities are for the γ ray of 86.5 keV. The coupling is eQVzz, for the ground level's tabulated quadrupole moment Q of +1270 mb (Stone, IAEA, INDC(NDS)-0833, 2021). A site's number counts its element's sites in the structure's order.", "The isomer shift is against a source in SmPd₃, from the density at the nucleus by a straight line that is fitted to the measured shifts of 17 sites. Thirteen of those sites are in closely related silicides, and none is in an oxide. In our tests on three metals, Vzz was 0.4 to 1.6 times the measured one.", "Spin–orbit coupling is left out, which can move the gradients at and beside Gd. In our tests it moved some heavy elements' by next to nothing, and Bi's in Bi₂Se₃ by over half.", "The gradients are those of the magnetic state, whose order, uneven filling of the orbitals or slight distortion can give a site a gradient or an asymmetry that the structure's symmetry forbids.", "The remaining notes are on the crystal's structure and ground state.", "The gap of a halide in r²SCAN+rVV10 is typically 25 to 35% too narrow, by our tests.", "r²SCAN+rVV10 can choose the wrong magnetic order, or give one to a crystal that really has none."], "structure": {"cell": {"a": 3.843, "c": 13.713}, "sites": [["Gd", "1a", 0, 0, 0], ["Gd", "1a", 0, 0, 0.4882], ["H", "1b", "1/3", "2/3", 0.4896], ["H", "1c", "2/3", "1/3", -0.0001], ["Br", "1b", "1/3", "2/3", 0.1403], ["Br", "1b", "1/3", "2/3", 0.8596], ["Br", "1c", "2/3", "1/3", 0.6292], ["Cl", "1c", "2/3", "1/3", 0.3622]], "relaxed_in": "r²SCAN+rVV10", "starting_structure": "a calculated one from the Open Quantum Materials Database"}, "values": {"sites": {"Gd1": {"isomer_shift_mm_per_s": 0.6, "quadrupole_coupling_mm_per_s": 4.15, "Vzz_1e21_V_per_m2": 9.44, "asymmetry": 0.01, "Vzz_axis": "along c"}, "Gd2": {"isomer_shift_mm_per_s": 0.61, "quadrupole_coupling_mm_per_s": 5.01, "Vzz_1e21_V_per_m2": 11.4, "asymmetry": 0.0, "Vzz_axis": "along c"}}, "mean_isomer_shift_mm_per_s": 0.61}, "ground_state": {"method": "r²SCAN+rVV10", "program": "dft", "energy_above_hull_meV_per_atom": 0, "magnetic_order": "antiferromagnetic"}, "notes_on_the_results": {"notes": ["No hyperfine field is given, since in our tests at Eu and Gd its contact part was 3 to 8 times the whole measured field."]}, "run_times": {"this_property": ["r²SCAN+rVV10 single point with electric field gradients (16 atoms, 144 k-points, spin-polarised): 2.0 min on 16 vCPUs (Intel Xeon)."]}}